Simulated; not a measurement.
{"formula": "PtSi2", "space_group": "Fm-3m", "property": "relaxed structure and formation energy", "method": {"name": "r²SCAN", "program": "dft", "known_error": "On alloys and other crystals with few anions or none in our tests, it missed measured formation enthalpies by 0.05 eV per atom and volumes by 1.5% on average. Its competing phases and elements may have used any of our builds. Put on one zero, their energies agreed within 0.13 meV per atom in nine of ten, but about one magnetic run in fifty ended in another state."}, "notes": ["A learned potential took the relaxation's first steps, and DFT finished it. No distortion of lower symmetry was looked for, except any that an order of spins or orbitals brings, so the crystal may be unstable against one.", "The values with spin–orbit coupling rest on a further run, with no atom moved. All the others leave it out.", "The hull is built from a list of measured and predicted phases of these elements, in the same method. Most of those were relaxed by a learned potential and then loosely by DFT, which in a few left the potential's cell as it was.", "In our tests the cohesive energies of 22 transition metals missed by 0.4 eV per atom on average, and a compound carries its elements' errors in proportion.", "The states at the Fermi level are averaged over about 0.1 eV.", "The formation energy is relative to fcc Pt and diamond Si."], "structure": {"cell": {"a": 5.765}, "sites": [["Pt", "4a", 0, 0, 0], ["Si", "8c", 0.25, 0.25, 0.25]], "relaxed_in": "r²SCAN", "before_relaxation": {"source": "a calculated one from the Alexandria database", "space_group": "Fm-3m", "cell": {"a": 5.804}, "sites": [["Pt", "4a", 0, 0, 0], ["Si", "8c", 0.25, 0.25, 0.25]]}}, "values": {"formation_energy_eV_per_atom": -0.428, "energy_above_hull_meV_per_atom": 31, "cohesive_energy_eV_per_atom": 5.43, "band_gap_eV": 0.0, "states_at_fermi_level_per_eV_per_atom": 0.25, "unenhanced_sommerfeld_coefficient_mJ_per_K2_per_mol_of_atoms": 0.58, "density_g_per_cm3": 8.71, "volume_Å3_per_atom": 15.97, "magnetic_order": "none", "formation_energy_with_spin_orbit_eV_per_atom": -0.434, "band_gap_with_spin_orbit_eV": 0.0, "states_at_fermi_level_with_spin_orbit_per_eV_per_atom": 0.21, "dimensions_of_bonding": 3, "is_polar": false, "nearest_neighbours_Å": {"Pt–Si": 2.5}, "neighbours": {"Pt": "8 Si at 2.50 Å [cube]", "Si": "4 Pt at 2.50 Å and 6 Si at 2.88 Å"}, "lowest_mixture_of_other_formulas": [{"formula": "PtSi", "space_group": "Pnma", "share_of_atoms": 0.667, "formation_energy_eV_per_atom": -0.69, "structure_is_from": "the Materials Project"}, {"formula": "Si", "share_of_atoms": 0.333}], "energy_above_that_mixture_meV_per_atom": 31}, "notes_on_the_results": {"notes": ["Another structure of this formula, one built by analogy with a form of PtGe₂, in space group Pnnm, lies 11 meV per atom above the crystal.", "The relaxed crystal is itself among the listed phases, one built by analogy with a form of NiSi₂.", "No lower state came from starting with parallel spins."]}, "run_times": {"relaxation_and_ground_state": ["The learned potential PET-MAD, first guess at the structure, which DFT may not use (3 atoms): 12 s on 4 vCPUs (AMD EPYC).", "r²SCAN single point, 4 runs (3 atoms): from 3 s (6×6×6 k-mesh, spin-polarised) to 4 s (9×9×9 k-mesh, spin-polarised, light settings) on 4 vCPUs (AMD EPYC), summing to 13 s.", "r²SCAN relaxation, 2 runs (3 atoms, 5 steps): 4 s (9×9×9 k-mesh) and 7 s (16×16×16 k-mesh) on 4 vCPUs (AMD EPYC).", "r²SCAN single point with band energies (3 atoms, 1,024 k-points, bands at 145 k-points): 4 s on 4 vCPUs (AMD EPYC).", "r²SCAN single point with density of states (3 atoms, 14×14×14 k-mesh): 6 s on 4 vCPUs (AMD EPYC).", "r²SCAN+SOC single point with density of states (3 atoms, 14×14×14 k-mesh): 10 s on 4 vCPUs (AMD EPYC).", "Together these used 3.7 vCPU-minutes."]}}